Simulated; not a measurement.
{"formula": "Y2ZnO4", "space_group": "C2/m", "property": "point defect", "of": {"defect": "Al on Zn's site"}, "method": {"name": "HSE06 supercell at one k-point, with the atoms held where r²SCAN left them after a search in PBEsol, and corrected for its size", "program": "VASP 6.6.1, with our DFT code for the band gap and the permittivities, and pydefect 0.10.1 for the correction"}, "notes": ["Charges from +1 to −1 were calculated, in a supercell of 70 atoms whose images lie 9.7 Å apart. There, at one mean-value k-point, away from Γ, VASP relaxed twelve defect structures with PBEsol, and then, with r²SCAN, the best at each charge that the defect held. A relaxation stops, often at its first step in the second functional, once it is predicted to gain under 4 meV more in the first or 8 meV in the second, and that gain is counted. One that runs out of steps may have up to 50 meV left. The size correction (after Kumagai and Oba) uses a static permittivity of 11 to 25 by axis.", "Only the nearest neighbours are listed, so longer bonds may be left out.", "The remaining notes are on the crystal's structure and ground state.", "The gap in r²SCAN is typically 20 to 30% too narrow, by our tests."], "caution": "Some of these results are doubtful; see the notes after them.", "values": {"host_band_gap_eV": 4.63, "stable_charges": null, "transition_levels": [{"charges": "+1/-1", "above_valence_band_eV": null, "below_conduction_band_eV": null}]}, "structure": {"cell": {"a": 13.357, "b": 3.541, "c": 9.724, "beta": 121.08}, "sites": [["Y", "4i", 0.1132, 0, 0.4517], ["Y", "4i", 0.3433, 0, 0.1874], ["Zn", "4i", 0.349, 0, 0.7898], ["O", "4i", 0.0809, 0, 0.6544], ["O", "4i", 0.2548, 0, 0.3677], ["O", "4i", 0.298, 0, 0.9326], ["O", "4i", 0.4546, 0, 0.7211]], "relaxed_in": "r²SCAN", "starting_structure": "a guess, made by putting other elements into another crystal's structure, and relaxing or resizing it with learned potentials"}, "ground_state": {"method": "r²SCAN", "program": "our DFT code", "energy_above_hull_meV_per_atom": 63, "magnetic_order": "none"}, "notes_on_the_results": {"notes": ["VASP then ran HSE06 on two of the defect's structures and on the perfect cell, with the atoms held. Those are the states that were stable in r²SCAN or might become so, and the hybrid hasn't tested any other charge. The valence-band top is the perfect cell's highest level, moved by r²SCAN's step from its k-point to the true top, and the gap of 4.6 eV is HSE06's by our DFT code.", "As the Fermi level rises through the gap, the defect's charge seems to go from +1 to −1. (+1/−1) isn't settled: at a charge of 0, the search for a trapped electron found only one that has at most a quarter of its orbital on any one atom, and whose depth this method can't give. Such a carrier can still be a small polaron that one atom shares with its neighbours. By r²SCAN or r²SCAN+rVV10, with the self-interaction taken out, most that we examined had over two thirds of their orbital on seven atoms. Whatever that state's energy, the charges +1 and −1 cross 3.39 eV above the valence-band top and 1.24 eV below the conduction-band bottom, so the donor level is at least that deep. The charge of −1 may not be stable at all, since the state at a charge of 0 may lie lower.", "Counting from the valence-band top, the study from r²SCAN's energies, in the same gap, has (+1/−1) unsettled at 3.29 eV.", "At a charge of +1, it has 4 O at 1.75 to 1.85 Å, where Zn had 2 O at 1.84 Å, and lies 0.3 Å off the site. At a charge of −1, it has 4 O at 1.75 to 1.82 Å, where Zn had 2 O at 1.84 Å, and lies 0.3 Å off the site, and 2 Zn atoms have moved 1.3 Å off their sites.", "At a charge of −1 at least one starting structure didn't settle, or rearranged the whole cell, and is left out.", "HSE06 often makes so wide a gap too narrow, by a few tenths of an eV or, in the widest, by over 2 eV, so levels may lie further from one edge or both than is given, and one just inside the true gap may be missed."], "on_the_method": {"known_error": "Twenty donors' levels were 0.13 eV from measured ones on average, but the eight deeper than 0.1 eV were 0.3 off and the worst 1.2."}}, "run_times": {"this_property": ["Our DFT code, r²SCAN single point (14 atoms, 54 k-points): 9 s on 4 vCPUs (Intel Xeon).", "Our DFT code, HSE06 single point with band energies (14 atoms, 36 k-points, bands at 2 k-points): 43 s on 16 vCPUs (Intel Xeon).", "Our DFT code, r²SCAN single point with band energies (14 atoms, 108 k-points, bands at 4 k-points): 16 s on 4 vCPUs (Intel Xeon).", "Our DFT code, r²SCAN DFPT Γ-point phonons, permittivity and Born charges with their ground state (14 atoms, 54 k-points, further k-points of its own for the field's response): 34 s on 16 vCPUs (AMD EPYC).", "pydefect, finite-size charge corrections, 16 runs: 2 to 3 s each on 4 vCPUs, summing to 35 s.", "Its runs, timed or not, include those on the perfect crystal, and the semilocal search for the defect's structures."]}}